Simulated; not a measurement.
{"formula": "Sm3CoAlS7", "space_group": "P6_3", "property": "electric field gradients and quadrupole couplings", "method": {"name": "r²SCAN", "program": "our DFT code", "known_error": "In our tests on 74 crystals, none a known magnet or with a U, 83 quadrupole couplings lay typically 10% from the measured ones, but small ones can be far off, and in four salts with nearly degenerate d orbitals Fe's Mössbauer splittings were mostly 1.6 to 3 times too large."}, "notes": ["The gradients are for atoms at rest. Vzz is the tensor's principal value of largest size. A coupling is the size of eQVzz/h, for the isotope's tabulated quadrupole moment Q (Stone, IAEA, INDC(NDS)-0833, 2021). A site's number counts its element's sites in the structure's order.", "Any hyperfine field from the 4f moments of Sm is left out.", "The remaining notes are on the crystal's structure and ground state.", "Sm is calculated as trivalent, with its 4f electrons held in the core, so their moment and levels are left out. Its PAW file is pslibrary's, regenerated with an added f projector that was set by agreement with VASP.", "Sm's empty 4f level may really lie below the conduction band, and narrow the gap.", "r²SCAN can choose the wrong magnetic order, or give one to a crystal that really has none."], "caution": "The crystal's structure or ground state is in some doubt; see the notes after the results.", "values": {"sites": {"Sm": {"Vzz_1e21_V_per_m2": null}, "Co": {"Vzz_1e21_V_per_m2": -9.82, "asymmetry": 0.33, "isotope": "59Co", "quadrupole_coupling_size_MHz": 99.8, "highest_NQR_line_MHz": 21.1}, "Al": {"Vzz_1e21_V_per_m2": -0.189, "asymmetry": 0.12, "Vzz_axis": "towards a neighbouring S", "isotope": "27Al", "quadrupole_coupling_size_MHz": 0.669, "highest_NQR_line_MHz": 0.2}, "S1": {"Vzz_1e21_V_per_m2": 4.32, "asymmetry": 0.01, "isotope": "33S", "quadrupole_coupling_size_MHz": 7.26, "highest_NQR_line_MHz": 3.63}, "S2": {"Vzz_1e21_V_per_m2": -3.88, "asymmetry": 0.31, "isotope": "33S", "quadrupole_coupling_size_MHz": 6.5, "highest_NQR_line_MHz": 3.3}, "S3": {"Vzz_1e21_V_per_m2": 2.52, "asymmetry": 0.29, "isotope": "33S", "quadrupole_coupling_size_MHz": 4.22, "highest_NQR_line_MHz": 2.14}}}, "structure": {"cell": {"a": 9.764, "c": 6.179}, "sites": [["Sm", "6c", 0.1548, 0.3769, 0], ["Co", "2a", 0, 0, 0.3199], ["Al", "2b", "1/3", "2/3", 0.4243], ["S", "2b", "1/3", "2/3", 0.7845], ["S", "6c", 0.0988, 0.2323, 0.5857], ["S", "6c", 0.0928, 0.5698, 0.2755]], "relaxed_in": "r²SCAN", "starting_structure": "a calculated one from the Materials Project"}, "ground_state": {"method": "r²SCAN", "program": "our DFT code", "energy_above_hull_meV_per_atom": 16, "magnetic_order_without_4f_moments": "antiferromagnetic", "kind_of_order_is_decided_in_this_method": false}, "notes_on_the_results": {"notes": ["In 10²¹ V/m², Vzz comes out as −11.0 (asymmetry 0.38) at Sm. That isn't given as a value, since the 4f electrons are frozen as a round shell, which leaves out their own gradient.", "Among the atoms of Al, Vzz lies along 2 different directions.", "By Löwdin's projections, Al's p orbital along the axis of Vzz holds 0.57 electrons, and the two across it 0.55 each on average. These counts move charge from anions to cations, so they compare only between sites with like neighbours, and to about 0.03 electron. In our tests an imbalance of under 0.2 electron followed the gradient poorly.", "The gradients are those of the magnetic state, whose order, uneven filling of the orbitals or slight distortion can give a site a gradient or an asymmetry that the structure's symmetry forbids. Where it makes a site's atoms differ, the largest is given. Vzz runs from −3.88 to −2.54 at S2. An NQR line leaves out the hyperfine field of that order, which would split it.", "The remaining notes are on the crystal's structure and ground state.", "In its magnetic order, a distortion shifts atoms by up to 0.02 Å, which is averaged out in the structure that is given.", "Without a U, the gap in r²SCAN of a compound with moments on an open d shell can be several times too narrow."]}, "run_times": {"this_property": ["Our DFT code, r²SCAN single point with electric field gradients (48 atoms, 48 k-points, spin-polarised): 9.4 min on 16 vCPUs (AMD EPYC).", "Our DFT code, r²SCAN single point (48 atoms, 48 k-points, spin-polarised): 22 min on 32 vCPUs (Intel Xeon).", "Together these used 14 vCPU-hours."]}}